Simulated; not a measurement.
{"formula": "CsAlMo2O8", "space_group": "P-3m1", "property": "dielectric response", "method": {"name": "r²SCAN perturbation theory, at 0 K", "program": "dft"}, "notes": ["The indices and the reflectance, at normal incidence, hold well below the gap and above the vibrations, and the polarisability is by Clausius and Mossotti's relation. A single permittivity is a mean over directions, and the single index and the reflectance follow from the mean electronic permittivity. The principal indices are listed lowest first, and the birefringence is their spread.", "Tensors have x along a and y in the plane of a and b, and a Born tensor is that of the atom at its site's listed position, with a row for each direction of the field. An element's sites are numbered in the structure's order.", "The listed frequencies are harmonic, at Γ and transverse, with each degenerate set given once, and a negative one is imaginary. Stability away from Γ wasn't calculated.", "The remaining notes are on the crystal's structure and ground state.", "In a wide-gap oxide of Ti, V, Nb, Ta, Mo or W, the gap in r²SCAN is typically 0 to 15% below the measured edge of absorption, by our tests."], "caution": "Some of these results are doubtful; see the notes after them.", "structure": {"cell": {"a": 5.579, "c": 8.07}, "sites": [["Cs", "1a", 0, 0, 0], ["Al", "1b", 0, 0, 0.5], ["Mo", "2d", "1/3", "2/3", 0.2957], ["O", "2d", "1/3", "2/3", 0.0821], ["O", "6i", 0.1584, 0.8416, 0.3629]], "relaxed_in": "r²SCAN", "starting_structure": "a measured one from the Crystallography Open Database"}, "values": {"static_permittivity": null, "electronic_permittivity": 2.81, "ionic_permittivity": null, "refractive_index": 1.68, "principal_refractive_indices": [1.653, 1.688, 1.688], "birefringence": 0.034, "reflectance_below_the_gap": 0.064, "electronic_polarisability_Å3_per_formula_unit": 19.5, "static_permittivity_tensor": null, "electronic_permittivity_tensor": [[2.85, 0, 0], [0, 2.85, 0], [0, 0, 2.73]], "born_charges_e": [{"site": "Cs", "mean": 1.34, "tensor": [[1.32, 0, 0], [0, 1.32, 0], [0, 0, 1.38]]}, {"site": "Al", "mean": 4.47, "tensor": [[4.82, 0, 0], [0, 4.82, 0], [0, 0, 3.78]]}, {"site": "Mo", "mean": 3.66, "tensor": [[3.75, 0, 0], [0, 3.75, 0], [0, 0, 3.47]]}, {"site": "O1", "mean": -1.25, "tensor": [[-0.65, 0, 0], [0, -0.65, 0], [0, 0, -2.44]]}, {"site": "O2", "mean": -1.77, "tensor": [[-2.63, 1.0, 0.74], [1.0, -1.48, -0.43], [0.7, -0.41, -1.21]]}], "infrared_active_frequencies_cm-1": [64, 79, 177, 298, 302, 354, 428, 481, 877, 901, 995], "permittivity_that_each_adds": null, "other_optical_frequencies_cm-1": [-37, 38, 160, 167, 177, 350, 373, 393, 815, 960, 1015], "highest_polar_longitudinal_frequency_cm-1": 1007}, "ground_state": {"method": "r²SCAN", "program": "dft", "energy_above_hull_meV_per_atom": 0, "magnetic_order": "none"}, "notes_on_the_results": {"notes": ["The static permittivity is too unsure to count as a result. A vibration at Γ is imaginary, at 37i cm⁻¹, so in r²SCAN the crystal would distort, unless zero-point motion or heat holds it. The ions' response holds only at a minimum. Moving the atoms along the vibration at 37i cm⁻¹ would lower the space group to P-3. As calculated, the static permittivity would be 6.58 in the plane of a and b and 5.10 along c, with a mean of 6.08.", "The lowest optical vibration's kinetic energy is 100% O, and the highest one's 98% O.", "By site, the lowest vibration's kinetic energy is 100% O2.", "The structure's symmetry forbids piezoelectricity."], "on_the_method": {"known_error": "In our tests against measurements, in r²SCAN, electronic permittivities under 5, in transition metals' compounds, were typically 10% off (4 crystals)."}}, "run_times": {"this_property": ["r²SCAN DFPT Γ-point phonons, permittivity and Born charges with their ground state (12 atoms, 48 k-points, further k-points of its own for the field's response): 22 s on 16 vCPUs (AMD EPYC)."]}}